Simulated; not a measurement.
{"formula": "HfAgAuZn", "space_group": "F-43m", "property": "optical response and colour of a metal", "method": {"name": "r²SCAN", "program": "dft", "known_error": "In our tests on 21 metals, its reflectance near 633 nm missed the measured one by 4 percentage points in the median, but by 19 to 28 in copper, TiN and AuAl₂, and in an earlier test by 38 in VN."}, "notes": ["The spectrum is that of independent particles, without local fields or spin–orbit coupling. The free electrons' damping isn't calculated, but taken as 0.1 eV. The transitions between bands are smeared by 0.1 eV, and their lifetimes, which would smooth peaks and dips, are left out.", "A reflectance is a flat surface's at normal incidence, and the colour is that of its mirror reflection in daylight. They and ε are means over polarisations. The film is free-standing and has that mean ε, and the sunlight is AM1.5G. The sphere is far smaller than the wavelength, and a value for a range is a mean over photon energy. The dip is the lowest clear local minimum from 390 to 750 nm, and its place is only rough.", "r²SCAN puts the filled d bands of Ag and Au too high, so any transitions from them begin too low, in a true metal by some tenths of an eV.", "The lowest plasmon is taken as the first energy at which ε₁ rises through zero with an ε₂ under 2, or under 5 if that zero is sharp. The strongest peak of energy loss can lie far higher. Over 8 eV ε₁ often grazes zero, so the plasmon can be many eV wide, and another zero could have counted. Its energy hasn't been tested against measurement."], "values": {"unscreened_plasma_energy_of_free_electrons_eV": 4.82, "lowest_plasmon_eV": 12.54, "interband_onset_eV": 0.47, "reflectance_percent": {"450 nm": 41, "550 nm": 39, "633 nm": 56, "650 nm": 58}, "permittivity_at_633_nm": {"ε1": -5.0, "ε2": 12}, "dip_in_reflectance": {"wavelength_nm": 480, "reflectance_percent": 37}, "interband_ε2": {"0.5 eV": 2.0, "0.75 eV": 31, "1 eV": 37, "1.25 eV": 31, "1.5 eV": 25, "2 eV": 11, "3 eV": 13, "5 eV": 11}, "plasmonic_quality_−ε1/ε2_at_633_nm": 0.41, "colour_CIELAB": {"L*": 71, "a*": 11, "b*": 2, "C*": 11}, "sunlight_absorbed_by_an_opaque_piece_percent": 45, "daylight_through_a_10_nm_film_percent": 40, "absorption_of_a_small_sphere_in_water_um2_per_um3": {"400 to 700 nm": 17, "700 to 1350 nm": 5.2}, "mean_interband_ε2_from_800_to_2500_nm": 28}, "structure": {"cell": {"a": 6.519}, "sites": [["Hf", "4a", 0, 0, 0], ["Ag", "4c", 0.25, 0.25, 0.25], ["Au", "4d", 0.75, 0.75, 0.75], ["Zn", "4b", 0.5, 0.5, 0.5]], "relaxed_in": "r²SCAN", "starting_structure": "a calculated one from the Alexandria database"}, "ground_state": {"method": "r²SCAN", "program": "dft", "energy_above_hull_meV_per_atom": 91, "magnetic_order": "none"}, "notes_on_the_results": {"notes": ["The mean ε₁ first rises through zero at 0.66 eV, but with an ε₂ of 29 that is too damped to count as a plasmon. The lowest zero that is sharp, or has little loss, is the plasmon at 12.54 eV.", "Up to 8 eV, the mean ε₂ of the transitions between bands has local peaks of 37 at 1.0 eV, 14 at 2.9 eV, 11 at 5.0 eV and 6.2 at 7.2 eV. It first reaches 1 at 0.47 eV. A clear window, in which it stays under 1 just above the plasmon, is looked for only where the plasmon lies under 5 eV.", "Between 0.5 and 5 eV, a small sphere of it in water absorbs with its most prominent peak at 4.40 eV, where its cross-section for each volume is 49 μm² per μm³ and ε is −0.49 + 8.5i. The sphere's plasmon needs ε₁ near −3.5 and a small ε₂."]}, "run_times": {"this_property": ["r²SCAN single point with independent-particle optics (4 atoms, 1,024 k-points, 66 bands, k·p interpolation between the k-points): 28 s on 4 vCPUs (AMD EPYC)."]}}